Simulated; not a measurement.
{"formula": "WOCl3", "space_group": "P4_2/mnm", "property": "orbital make-up of the electronic states", "method": {"name": "r²SCAN+U+rVV10 (U = 3 eV on W), with Löwdin's projections of the states", "program": "our DFT code", "known_error": "In our tests on eleven compounds of Cr to Ni, VASP's U, which acts on other orbitals than our DFT code's, gave the d states 1 to 9 points more of the valence edge, in one made the lowest empty state another band's, and moved the d states' centre up by up to 0.4 eV and the anion's p down by up to 0.6 in the five where those were compared, while another choice of orbitals often changes a share by 10 to 60% of itself."}, "notes": ["Our DFT code projects the states on free atoms' orbitals, made orthogonal by Löwdin's method, and our own script averages over energy, so counts and shares are approximate.", "A shell's centre is the mean energy of the middle 80% of its filled states, over all its element's atoms, and its marks are the means around their 10% and 90% points. Its count includes its share of the bonds, so a formally empty shell has one too.", "What a shell has below the lowest energy that is counted, as in the 2s bands of N, O and F, is left out, so its count can be short.", "Energies are from the valence-band top, and states are counted down to −12 eV. A shell may have gaps between its marks, so its centre is a mean and needn't be a level. Weight in a distant band can pull a mark far out, and the centre too.", "The U lowers the filled states of the shell that it acts on and raises the empty ones, so these figures depend on its size.", "The shares of the highest filled and the lowest empty state are means over any states that are degenerate with them. Those within 0.3 eV can differ, since a flatter band nearby can outweigh that state.", "The rest of the states lies in shells that aren't named, such as most elements' outer s, or in no orbital, as between the atoms. Most metals' empty p shells aren't projected on, so their neighbours' counts and shares take in part of that weight.", "These states are calculated without spin–orbit coupling, which would split W 5d.", "The remaining notes are on the crystal's structure and ground state.", "The magnetic orders were compared without spin–orbit coupling, which is strong on W, and can change which is lowest.", "r²SCAN+U+rVV10 can choose the wrong magnetic order, or give one to a crystal that really has none.", "A U can give moments to a compound with one d electron that really has none, as it does the metal SrVO₃, and VO₂, whose ions really pair."], "caution": "The crystal's structure or ground state is in some doubt; see the notes after the results.", "structure": {"cell": {"a": 10.888, "c": 3.736}, "sites": [["W", "4f", 0.1213, 0.1213, 0], ["O", "4g", 0.391, 0.609, 0], ["Cl", "4g", 0.1086, 0.8914, 0], ["Cl", "8i", 0.1122, 0.3306, 0]], "relaxed_in": "r²SCAN+U+rVV10 (U = 3 eV on W)", "starting_structure": "a calculated one from the Materials Project"}, "values": {"filled_shells": {"W 5d": {"electrons_per_atom": 3.5, "centre_eV": -4.3, "lower_mark_eV": -6.4, "upper_mark_eV": -1.0}, "O 2p": {"electrons_per_atom": 4.8, "centre_eV": -4.66, "lower_mark_eV": -7.4, "upper_mark_eV": -2.0}, "Cl 3p": {"electrons_per_atom": 5.3, "centre_eV": -2.68, "lower_mark_eV": -4.9, "upper_mark_eV": -1.3}}, "shares_within_0.3_eV_of_the_valence_band_top_percent": {"Cl 3p": 61, "W 5d": 37, "the rest": 2}, "shares_within_0.3_eV_of_the_conduction_band_bottom_percent": {"W 5d": 71, "Cl 3p": 26, "O 2p": 3, "the rest": 1}, "shares_of_the_highest_filled_state_percent": {"Cl 3p": 64, "W 5d": 34, "the rest": 1}, "shares_of_the_lowest_empty_state_percent": {"W 5d": 70, "Cl 3p": 29, "the rest": 1}}, "ground_state": {"method": "r²SCAN+U+rVV10", "program": "our DFT code", "energy_above_hull_meV_per_atom": 0, "magnetic_order": "antiferromagnetic", "kind_of_order_is_decided_in_this_method": false}, "notes_on_the_results": {"notes": ["The remaining notes are on the crystal's structure and ground state.", "The magnetic order is undecided, since the lowest states are too close to rank with confidence.", "The gap depends on the order: in r²SCAN+U+rVV10 and on the same k-points, another state, with a net moment of 1.0 μB per formula unit, has a gap that is 0.38 eV narrower.", "The electrons with a U may settle in several states, and this is the lowest that a search found in this cell.", "The gap in r²SCAN+U+rVV10 may be too narrow, but a U on Mo or W can also open a gap in a crystal that is really a metal."]}, "run_times": {"this_property": ["Our DFT code, r²SCAN+U+rVV10 single point with density of states (20 atoms, 72 k-points, 375-point k-mesh for the density of states, spin-polarised): 60 s on 16 vCPUs (AMD EPYC)."]}}